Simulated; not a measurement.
{"formula": "Ca6Sb2AsP", "space_group": "P2_1/c", "property": "point defect", "of": {"defect": "Er on Ca's site", "site": ["Ca", "4e", 0.3712, 0.0525, 0.2526]}, "method": {"name": "HSE06 supercell at one k-point, with the atoms held where r²SCAN+rVV10 left them after a search in PBEsol, and corrected for its size, with the 4f electrons of Er held in the core, as many as Er³⁺ has", "program": "VASP 6.6.1, with our DFT code for the band gap and the permittivities, and pydefect 0.10.1 for the correction", "known_error": "This sort of defect wasn't checked systematically, but donors' levels deeper than 0.1 eV were 0.3 eV from measured ones on average, and anion vacancies' 0.5 eV; any level at which the 4f shell of Er gains or loses an electron is missing, and so is any charge that needs one."}, "notes": ["Charges from +1 to −1 were calculated, in a supercell of 60 atoms whose images lie 10.8 Å apart. There, at one mean-value k-point, away from Γ, VASP relaxed 13 defect structures with PBEsol, and then, with r²SCAN+rVV10, the best at each charge that the defect held. A relaxation stops, often at its first step in the second functional, once it is predicted to gain under 4 meV more in the first or 8 meV in the second, and that gain is counted. One that runs out of steps may have up to 50 meV left. The size correction (after Kumagai and Oba) uses a static permittivity of 16 to 28 by axis. Of three sites it is on the one that is lowest at a charge of +1, by 0.02 and 0.02 eV in PBEsol. Its other charges were started only there, and on another site its levels may differ.", "The 4f electrons of Er are held in the core, so any band edge, level or trapping that they would bring is left out.", "Only the nearest neighbours are listed, so longer bonds may be left out.", "A shallow level's depth isn't the hybrid's own, since the model takes its mass and permittivity from the study in r²SCAN.", "The remaining notes are on the crystal's structure and ground state.", "The gap in r²SCAN+rVV10 is typically 20 to 30% too narrow, by our tests."], "structure": {"cell": {"a": 7.446, "b": 7.862, "c": 12.933, "beta": 125.13}, "sites": [["Ca", "4e", 0.1357, 0.1926, 0.4413], ["Ca", "4e", 0.251, 0.6976, 0.4402], ["Ca", "4e", 0.3712, 0.0525, 0.2526], ["Sb", "4e", 0.2296, 0.0696, 0.7498], ["As", "2a", 0, 0, 0], ["P", "2d", 0.5, 0, 0.5]], "relaxed_in": "r²SCAN+rVV10", "starting_structure": "a calculated one from the Alexandria database"}, "values": {"host_band_gap_eV": 1.69, "stable_charges": [1, 0], "transition_levels": [{"charges": "+1/0", "above_valence_band_eV": 1.66, "below_conduction_band_eV": 0.03, "kind": "shallow donor"}]}, "ground_state": {"method": "r²SCAN+rVV10", "program": "our DFT code", "energy_above_hull_meV_per_atom": 13, "magnetic_order": "none"}, "notes_on_the_results": {"notes": ["VASP then ran HSE06 on four of the defect's structures and on the perfect cell, with the atoms held. Those are the states that were stable in r²SCAN or might become so, and the hybrid hasn't tested any other charge. The valence-band top is the perfect cell's highest level, moved by r²SCAN's step from its k-point to the true top, and the gap of 1.7 eV is HSE06's by our DFT code. These values leave out spin–orbit coupling, which narrows the ground state's gap by 0.07 eV.", "As the Fermi level rises through the gap, the defect's charge goes from +1 to 0. (+1/0) is shallow: no deeper state of its electron was found, and a hydrogen-like model with a calculated band mass of 0.83 free-electron masses binds it by roughly 0.03 eV. No negative state was found to be stable in the gap (though the crossing (+1/−1) lies only 0.17 eV inside the conduction band).", "Counting from the valence-band top, the study from r²SCAN+rVV10's energies, in the same gap, has (+1/0) at 1.57 eV.", "At a charge of +1, it has 1 P at 2.69 Å, 1 As at 2.75 Å and 2 Sb at 3.01 Å, where Ca had 1 P at 2.79 Å, 1 As at 2.84 Å and 2 Sb at 3.14 Å."]}, "run_times": {"this_property": ["Our DFT code, r²SCAN single point (20 atoms, 18 k-points): 20 s on 4 vCPUs (AMD EPYC).", "Our DFT code, r²SCAN single point (20 atoms, 72 k-points): 15 s on 16 vCPUs (AMD EPYC).", "Our DFT code, r²SCAN single point with band energies (20 atoms, 18 k-points, bands at 53 k-points): 15 s on 16 vCPUs (AMD EPYC).", "Our DFT code, r²SCAN single point with band energies (20 atoms, 18 k-points, bands at 5 k-points): 20 s on 4 vCPUs (AMD EPYC).", "Our DFT code, HSE06 single point (20 atoms, 24 k-points): 3.8 min on 32 vCPUs (AMD EPYC).", "Our DFT code, r²SCAN single point with band energies (20 atoms, 36 k-points, bands at 4 k-points): 11 s on 16 vCPUs (AMD EPYC).", "Our DFT code, r²SCAN DFPT Γ-point phonons, permittivity and Born charges with their ground state (20 atoms, 36 k-points, further k-points of its own for the field's response): 3.1 min on 16 vCPUs (Intel Xeon).", "pydefect, finite-size charge corrections, 19 runs: 2 to 6 s each on 4 vCPUs (AMD EPYC), summing to 55 s.", "Its runs, timed or not, include those on the perfect crystal, and the semilocal search for the defect's structures."]}}